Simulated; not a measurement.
{"formula": "Y2CuInSe4", "space_group": "Cmcm", "property": "band gap under pressure", "method": {"name": "r²SCAN+rVV10, from cells of slightly less and more volume with the shape and atoms relaxed, at 0 K", "program": "dft", "known_error": "In our tests of r²SCAN on nine mostly stiff crystals without moments, the gap's dE/d ln V was on average 1.0 eV from the measured one and its dE/dP 7 meV per GPa, though a soft crystal's error per GPa can be many times that."}, "notes": ["The remaining notes are on the crystal's structure and ground state.", "r²SCAN+rVV10 puts Cu's and Ag's filled d levels too high, so such a compound's gap is typically 0.6 to 1.1 eV too narrow, and can close."], "structure": {"cell": {"a": 4.062, "b": 13.882, "c": 14.189}, "sites": [["Y", "8f", 0, 0.3654, 0.0642], ["Cu", "4c", 0, 0.8392, 0.25], ["In", "4c", 0, 0.1102, 0.25], ["Se", "4a", 0, 0, 0], ["Se", "4c", 0, 0.4378, 0.25], ["Se", "8f", 0, 0.2676, 0.6138]], "relaxed_in": "r²SCAN+rVV10", "starting_structure": "a calculated one from the Alexandria database"}, "values": {"gap_slope_with_pressure_meV_per_GPa": -83.8, "gap_slope_with_log_volume_eV": 4.4, "least_direct_gap_slope_with_log_volume_eV": 3.14, "hydrostatic_bulk_modulus_GPa": 52.5}, "ground_state": {"method": "r²SCAN+rVV10", "program": "dft", "energy_above_hull_meV_per_atom": 56, "band_gap_eV": 0.66, "magnetic_order": "none"}, "notes_on_the_results": {"notes": ["With 2% less and more volume (steps of 0.02 in ln V), and the shape and atoms relaxed, the pressure changes by +1.10 and −1.00 GPa, which is a bulk modulus of 52.5 GPa. Each 1% of volume changes a by 0.29%, b by 0.38% and c by 0.33%.", "The r²SCAN+rVV10 gap changes by −91 meV when squeezed and by +85 meV when stretched, so dE/d ln V is 4.40 eV and dE/dP is −83.8 meV per GPa.", "The least direct gap changes by −65 meV when squeezed and by +61 meV when stretched, so its dE/d ln V is 3.14 eV and its dE/dP is −59.8 meV per GPa."]}, "run_times": {"this_property": ["r²SCAN+rVV10 relaxation in a fixed cell, 6 runs (16 atoms, 96 k-points): from 9 s (1 step) to 37 s (4 steps) on 16 vCPUs, summing to 2.0 min.", "r²SCAN+rVV10 single point with band energies, 3 runs (16 atoms, 80 k-points, bands at 32 k-points): 8 to 11 s each on 16 vCPUs (AMD EPYC), summing to 27 s.", "Together these used 39 vCPU-minutes."]}}